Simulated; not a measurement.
{"material": "amorphous Sb₃₈Ge₂₉Se₃₃", "nominal_atomic_percent": {"Ge": 29.0, "Sb": 38.0, "Se": 33.0}, "how_its_cells_were_made": "A learned potential (a NEP) cooled 6 melts of about 100 atoms (starting temperature 1200 K) at 0.7 K/ps, under 0.3 GPa, and another, PET-MAD, annealed them. VASP, in r²SCAN+rVV10 without spin, then relaxed each glass's atoms and volume at 0 K. The melts were cooled under a load, which was chosen to bring six trial glasses near their measured densities. So fast a quench leaves more disorder than a real glass has, and the composition may really crystallise or unmix.", "cell": "Number 3 of 6. One cell's values scatter about the glass's.", "atoms_in_the_cell": {"Ge": 29, "Sb": 38, "Se": 33}, "structure": {"method": "A learned potential's quench, last relaxed in r²SCAN+rVV10 by our DFT code.", "cubic_cell_side_angstrom": 14.344, "positions_angstrom": {"Ge": [[2.42, 1.1, 13.05], [6.18, 9.47, 13.99], [7.91, 13.83, 8.96], [14.02, 7.71, 5.27], [13.26, 7.8, 11.58], [10.32, 4.98, 11.54], [5.63, 1.67, 7.91], [11.7, 7.61, 4.27], [2.06, 6.97, 5.52], [13.77, 8.14, 1.36], [3.59, 5.74, 12.46], [3.35, 0.26, 0.82], [0.44, 0.97, 4.03], [7.33, 7.01, 6.74], [1.24, 6.79, 0.42], [9.64, 6.81, 5.49], [3.52, 4.79, 10.09], [3.51, 2.12, 2.4], [1.48, 3.39, 1.85], [1.19, 3.96, 7.31], [6.85, 1.51, 13.91], [3.72, 2.47, 9.28], [9.05, 10.32, 6.38], [9.33, 0.3, 5.75], [0.89, 2.95, 13.84], [7.36, 5.27, 12.91], [9.17, 13.41, 2.08], [6.98, 0.04, 2.48], [7.52, 2.33, 1.84]], "Sb": [[5.71, 13.51, 0.32], [0.06, 1.77, 10.42], [6.7, 14.27, 5.14], [7.61, 7.16, 0.41], [13.78, 12.44, 6.09], [3.56, 12.75, 4.29], [8.77, 0.84, 12.15], [4.04, 10.06, 10.04], [12.74, 5.76, 8.89], [1.67, 10.43, 13.06], [8.32, 8.62, 10.67], [8.12, 5.8, 10.31], [3.2, 8.23, 7.62], [9.61, 8.56, 13.28], [9.89, 12.75, 7.54], [12.31, 0.14, 9.2], [2.04, 12.48, 1.84], [11.67, 9.48, 8.03], [5.52, 7.86, 11.23], [5.44, 4.01, 2.2], [4.57, 1.19, 11.43], [0.29, 9.66, 3.48], [10.85, 0.48, 3.6], [5.54, 13.24, 7.88], [5.13, 6.4, 8.68], [8.62, 4.26, 5.05], [1.62, 1.39, 8.06], [5.24, 3.74, 13.64], [9.89, 2.59, 7.0], [7.97, 2.22, 9.11], [3.52, 13.24, 10.1], [12.92, 14.09, 13.54], [7.99, 9.47, 2.99], [9.95, 3.12, 2.72], [9.89, 10.94, 1.33], [3.02, 1.19, 4.82], [4.9, 9.39, 5.59], [0.89, 13.73, 11.77]], "Se": [[10.0, 0.13, 0.01], [8.24, 10.97, 13.63], [11.8, 9.98, 4.08], [7.9, 11.5, 4.6], [11.64, 3.68, 10.05], [2.73, 4.63, 5.59], [11.6, 6.41, 12.91], [5.87, 7.12, 4.8], [5.75, 10.2, 1.95], [2.89, 8.37, 3.75], [7.68, 12.99, 11.16], [13.36, 9.46, 13.65], [11.96, 6.74, 2.03], [10.58, 6.97, 7.81], [9.3, 3.75, 13.31], [4.28, 11.63, 12.2], [11.65, 9.44, 10.6], [13.29, 4.59, 6.65], [14.12, 13.5, 2.53], [1.4, 5.48, 9.15], [13.44, 0.71, 6.01], [0.99, 5.23, 12.84], [13.93, 3.06, 3.25], [6.99, 9.38, 7.59], [2.03, 11.99, 6.24], [11.5, 13.45, 11.41], [2.93, 8.4, 14.23], [13.74, 12.34, 8.68], [5.85, 2.4, 5.61], [2.26, 5.6, 2.17], [1.59, 9.41, 10.66], [14.09, 8.78, 7.44], [12.93, 2.37, 13.68]]}}, "density": {"method": "The volume that VASP's r²SCAN+rVV10 gave after the learned potential's quench.", "known_error": "It was about 4% under the measured density in 32 chalcogenide glasses and films.", "g_per_cm3": 5.25}, "thermal_conductivity": {"method": "Calculated by the harmonic theory of Allen and Feldman, in r²SCAN+rVV10 without spin, by our plane-wave PAW DFT code. That relaxed the cell's atoms again at its volume, to 0.003 eV/Å, and found its force constants by perturbation theory, at 300 eV and Γ. They were interpolated to 4×4×4 wavevectors, with the long-ranged forces of the Born charges. A mode's diffusivity sums its couplings to the others by the heat flux, and we gave that sum's delta function a Gaussian's standard deviation of 0.38 meV, which is four spacings of the lower half of the modes. The modes have Bose–Einstein statistics, and the structure is frozen at every temperature. Anharmonicity, the long free paths of sound waves, any electrons' heat and a film's interfaces are left out.", "known_error": "It usually reads low, and it failed its check on changes. For about 35 chalcogenide glasses and films at room temperature, it gave a median of about 0.75 of the measured value, and 0.6 to 1.15 for eight in ten. Most bulk selenides read about 0.7, as did Ge₂Sb₂Te₅, the best-measured film, while one laboratory's films and two Te-rich glasses mostly read high. It followed the changes among bulk Ge–Ga–Se glasses, but among like tellurides it did worse than assuming none. Other temperatures are unchecked, and many such glasses soften or crystallise below 600 K.", "at_300_k_w_per_m_k": 0.159, "along_x_y_and_z_at_300_k_w_per_m_k": [0.166, 0.126, 0.184], "by_temperature_w_per_m_k": {"100 K": 0.145, "150 K": 0.153, "200 K": 0.156, "250 K": 0.158, "300 K": 0.159, "400 K": 0.159, "500 K": 0.16, "600 K": 0.16}}, "dielectric_response": {"method": "Perturbation theory in r²SCAN+rVV10 by our DFT code, on one shifted k-point, with the ions' part from the harmonic modes at Γ. One soft mode can dominate that part in a cell.", "known_error": "These weren't checked against measurements, and defect levels in a quenched cell's gap can inflate them. In 99 chalcogenide cells the electronic constant was a median 6% above that of a method in VASP, and the static one 9%. In this cell, the program warned that the k-points may be too few for this response.", "electronic_dielectric_constant": 16.2, "static_dielectric_constant": 34.2, "mean_born_charges_e": {"Ge": 1.27, "Sb": 0.9, "Se": -2.16}}, "run_times": ["r²SCAN+rVV10 relaxation, perturbation theory with a field and Allen–Feldman sums in our DFT code (100 atoms): 1,236 s on 16 vCPUs (AMD EPYC)."]}